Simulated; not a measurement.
{"formula": "Tm2O2S", "space_group": "P-3m1", "property": "large polarons", "method": {"name": "r²SCAN, by Fröhlich's model and Feynman's solution of it, from the band masses, the Born charges and the vibrations at Γ", "program": "our DFT code", "known_error": "In our tests on six simple semiconductors and halides, the electrons' coupling lay within 20% of the value that follows from measurements in five (listed by Devreese, arXiv:cond-mat/0004497) and was half of it in CuCl (whose measured phonon we took from memory), and holes, edges of d or f bands and compounds of Pb, Bi or Po weren't tested; none of those tests used our PAW files with 4f in the core."}, "notes": ["With 4f held in the core, the band edges are those of the other electrons, and the real crystal may have a 4f level between them.", "Masses are in electron masses, at the polar phonons' energy from each band edge, and α is the Fröhlich coupling. The model leaves out short-range forces, which can trap a carrier whatever its α.", "The remaining notes are on the crystal's structure and ground state.", "Tm is calculated as trivalent, with its 4f electrons held in the core, so their moment and levels are left out. Its PAW file is pslibrary's, regenerated with an added f projector that was set by agreement with VASP.", "Tm's empty 4f level may really lie below the conduction band, and narrow the gap.", "The gap in r²SCAN is usually too narrow, unless a real 4f level lies inside it."], "caution": "The crystal's structure or ground state is in some doubt; see the notes after the results.", "values": {"electron_frohlich_coupling": 1.68, "electron_polaron_binding_meV": 101, "electron_polaron_mass_m_e": 0.93, "hole_frohlich_coupling": 2.37, "hole_polaron_binding_meV": 144, "hole_polaron_mass_m_e": null, "mean_longitudinal_polar_phonon_meV": 58}, "structure": {"cell": {"a": 3.714, "c": 6.49}, "sites": [["Tm", "2d", "1/3", "2/3", 0.284], ["O", "2d", "1/3", "2/3", 0.6289], ["S", "1a", 0, 0, 0]], "relaxed_in": "r²SCAN", "starting_structure": "a measured one from the Crystallography Open Database"}, "ground_state": {"method": "r²SCAN", "program": "our DFT code", "energy_above_hull_meV_per_atom": 0, "magnetic_order_without_4f_moments": "none"}, "notes_on_the_results": {"notes": ["ε∞ is 4.72 and ε₀ is 12.8, and 1/ε∞ − 1/ε₀, as a mean over directions, is 0.134. The longitudinal polar modes that screen most lie between 34 and 70 meV.", "Electrons, at K: the conductivity mass is 0.67, and α uses ⟨√m⟩² = 0.66. Summed over the polar modes, α is 1.68, and with a mean phonon of 58 meV the length √(ħ/2mω) is 9.9 Å. The polaron is bound by 101 meV, and its mass is 0.93. Another valley at Γ, 0.09 eV further from the gap, is left out.", "Holes, at A: the conductivity mass is 1.1, and α uses ⟨√m⟩² = 1.3, over 2 bands. Summed over the polar modes, α is 2.37, and with a mean phonon of 59 meV the length √(ħ/2mω) is 7.0 Å. The polaron is bound by 144 meV, and its mass is 2.0. With the band's anisotropy, the coupling adds to the polaron's mass, to first order, as α = 2.91 would in a round band. The bands' mixing, which is left out, would make the polaron heavier. By direction and band, the masses run from about 0.49 to 14 or more, so one mass stands for them only roughly. The conductivity mass and the polaron's mass are unsure, since they depend on how the band is interpolated and averaged between the calculated directions. The band is no ellipsoid, and by a rough estimate its warping could change the polaron's mass by over a fifth. So the polaron's mass counts as no value.", "Each band within 0.12 eV of an edge is calculated out to 0.4 Å⁻¹ from it, and interpolated smoothly between the calculated directions. The conductivity mass is from the carriers' mean squared speed in those bands, by Boltzmann's weights. Their kT is set to two fifths of the phonons' energy, so that a parabolic band's current would be carried at that energy.", "For the coupling and the range of masses, a band is taken as a parabola in each direction, which understates α and the polaron's mass where it flattens further out. Where it doesn't reach the phonons' energy, the parabola is fitted where it comes nearest to that, and is rough. In the coupling, a split-off band counts by its Boltzmann factor at 300 K, or is left out if it's over 0.04 eV away and flat in some direction. A polaron's mass is the conductivity mass times the factor that Feynman's whole solution gives for the ellipsoid that best fits its band.", "The remaining notes are on the crystal's structure and ground state.", "Learned potentials relaxed some other structures of this formula and put them higher, and DFT didn't calculate them, so one may still be lower."]}, "run_times": {"this_property": ["Our DFT code, r²SCAN DFPT Γ-point phonons, permittivity and Born charges with their ground state (5 atoms, 144 k-points, 144-point k-mesh for the field's response in a reduced basis, 400-point k-mesh for the sum of the electric susceptibility): 88 s on 4 vCPUs (Intel Xeon).", "Our DFT code, r²SCAN single point with band energies, 4 runs (5 atoms, 144 k-points): from 4 s (bands at 4 k-points) to 6 s (bands at 70 k-points) on 4 vCPUs (Intel Xeon), summing to 19 s.", "Together these used 7.1 vCPU-minutes."]}}